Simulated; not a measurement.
{"formula": "Pb3SnTe4", "space_group": "Pmn2_1", "property": "infrared spectrum", "method": {"name": "r²SCAN+rVV10, from the harmonic vibrations at Γ and the Born charges, with the response to a field in r²SCAN", "program": "dft", "known_error": "In our tests of r²SCAN on 200 measured infrared and Raman lines of 41 crystals, half of the frequencies were within 1.6% and nine in ten within 7%, soft ones worst, but no intensity was compared with a measurement."}, "notes": ["By symmetry, the optical modes are 10A2, seen in Raman spectra alone; and 13A1 + 9B1 + 13B2, seen in both Raman and infrared spectra.", "Only a few kinds of bond are examined in naming a mode's motion, so it may also stretch others.", "The lines are at their harmonic, transverse frequencies, and a negative one is imaginary. Stability away from Γ wasn't calculated. Intensities are areas, averaged over directions and for a mole of the formula as it's written. A relative one has the largest as 100, and is null where symmetry forbids the line. Brackets give the direction of the field that is absorbed. Only the main shares of the kinetic energy are given.", "r²SCAN can greatly overstate the polar distortion of a salt of Pb or Bi, and the frequencies and the static permittivity may then be well off.", "The remaining notes are on the crystal's structure and ground state.", "The ground state's two gaps alone don't show whether spin–orbit coupling has inverted the bands.", "Without spin–orbit coupling, the gap in r²SCAN+rVV10 of a compound of Pb, Bi or Po can be far wider than the real one, as it is in PbTe and Bi₂Te₃.", "With spin–orbit coupling a gap in r²SCAN+rVV10 is usually too narrow, unless the bands are inverted, so it needn't be nearer the real one than the gap without."], "caution": "Some of these results are doubtful; see the notes after them.", "values": {"infrared_active_lines": 35, "strongest_line_cm-1": 54, "its_intensity_km_per_mol": 529, "total_intensity_km_per_mol": 2138, "highest_polar_longitudinal_frequency_cm-1": 144, "lines": [{"frequency_cm-1": -18, "symmetry": "A2", "relative_intensity": null, "raman_active": true, "kinetic_energy": "Te 48%, Pb 45%"}, {"frequency_cm-1": -16, "symmetry": "B1 (∥ a)", "relative_intensity": 0, "raman_active": true, "kinetic_energy": "Te 61%, Pb 31%"}, {"frequency_cm-1": 13, "symmetry": "B1 (∥ a)", "relative_intensity": 0, "raman_active": true, "kinetic_energy": "Te 44%, Pb 42%"}, {"frequency_cm-1": 18, "symmetry": "B2 (∥ b)", "relative_intensity": 0, "raman_active": true, "kinetic_energy": "Pb 61%, Te 33%"}, {"frequency_cm-1": 18, "symmetry": "A2", "relative_intensity": null, "raman_active": true, "kinetic_energy": "Pb 56%, Te 43%"}, {"frequency_cm-1": 27, "symmetry": "A1 (∥ c)", "relative_intensity": 3, "raman_active": true, "kinetic_energy": "Te 49%, Pb 46%"}, {"frequency_cm-1": 30, "symmetry": "A2", "relative_intensity": null, "raman_active": true, "kinetic_energy": "Pb 69%, Te 27%"}, {"frequency_cm-1": 31, "symmetry": "A1 (∥ c)", "relative_intensity": 0, "raman_active": true, "kinetic_energy": "Pb 66%, Te 33%"}, {"frequency_cm-1": 32, "symmetry": "A1 (∥ c)", "relative_intensity": 25, "raman_active": true, "kinetic_energy": "Pb 67%, Te 25%"}, {"frequency_cm-1": 32, "symmetry": "B2 (∥ b)", "relative_intensity": 0, "raman_active": true, "kinetic_energy": "Pb 70%, Te 21%"}, {"frequency_cm-1": 32, "symmetry": "B1 (∥ a)", "relative_intensity": 0, "raman_active": true, "kinetic_energy": "Pb 83%, Te 17%"}, {"frequency_cm-1": 35, "symmetry": "B2 (∥ b)", "relative_intensity": 0, "raman_active": true, "kinetic_energy": "Te 50%, Pb 49%"}, {"frequency_cm-1": 35, "symmetry": "A2", "relative_intensity": null, "raman_active": true, "kinetic_energy": "Te 45%, Pb 37%, Sn 18%"}, {"frequency_cm-1": 42, "symmetry": "A1 (∥ c)", "relative_intensity": 66, "raman_active": true, "kinetic_energy": "Pb 60%, Te 35%"}, {"frequency_cm-1": 45, "symmetry": "B2 (∥ b)", "relative_intensity": 0, "raman_active": true, "kinetic_energy": "Pb 39%, Te 38%, Sn 23%"}, {"frequency_cm-1": 50, "symmetry": "A2", "relative_intensity": null, "raman_active": true, "kinetic_energy": "Pb 51%, Te 33%, Sn 15%"}, {"frequency_cm-1": 52, "symmetry": "B2 (∥ b)", "relative_intensity": 4, "raman_active": true, "kinetic_energy": "Pb 42%, Te 31%, Sn 27%"}, {"frequency_cm-1": 54, "symmetry": "B1 (∥ a)", "relative_intensity": 0, "raman_active": true, "kinetic_energy": "Pb 59%, Te 29%"}, {"frequency_cm-1": 54, "symmetry": "A1 (∥ c)", "relative_intensity": 100, "raman_active": true, "kinetic_energy": "Te 42%, Sn 34%, Pb 24%"}, {"frequency_cm-1": 60, "symmetry": "A1 (∥ c)", "relative_intensity": 70, "raman_active": true, "kinetic_energy": "Sn 51%, Te 44%"}, {"frequency_cm-1": 64, "symmetry": "A1 (∥ c)", "relative_intensity": 14, "raman_active": true, "kinetic_energy": "Pb 55%, Te 44%", "motion": "stretches Pb–Te"}, {"frequency_cm-1": 66, "symmetry": "B2 (∥ b)", "relative_intensity": 0, "raman_active": true, "kinetic_energy": "Te 71%, Pb 21%", "motion": "stretches Pb–Te"}, {"frequency_cm-1": 69, "symmetry": "A2", "relative_intensity": null, "raman_active": true, "kinetic_energy": "Te 79%, Pb 20%", "motion": "stretches Pb–Te"}, {"frequency_cm-1": 73, "symmetry": "B2 (∥ b)", "relative_intensity": 0, "raman_active": true, "kinetic_energy": "Te 41%, Sn 35%, Pb 25%", "motion": "stretches Sn–Te"}, {"frequency_cm-1": 74, "symmetry": "B1 (∥ a)", "relative_intensity": 3, "raman_active": true, "kinetic_energy": "Te 73%, Pb 27%", "motion": "stretches Pb–Te"}, {"frequency_cm-1": 75, "symmetry": "A1 (∥ c)", "relative_intensity": 5, "raman_active": true, "kinetic_energy": "Te 49%, Sn 35%, Pb 16%", "motion": "stretches Sn–Te"}, {"frequency_cm-1": 76, "symmetry": "A2", "relative_intensity": null, "raman_active": true, "kinetic_energy": "Te 58%, Pb 41%", "motion": "stretches Pb–Te"}, {"frequency_cm-1": 77, "symmetry": "B2 (∥ b)", "relative_intensity": 3, "raman_active": true, "kinetic_energy": "Te 34%, Pb 33%, Sn 32%", "motion": "stretches Sn–Te and Pb–Te"}, {"frequency_cm-1": 79, "symmetry": "B1 (∥ a)", "relative_intensity": 4, "raman_active": true, "kinetic_energy": "Te 71%, Pb 28%", "motion": "stretches Pb–Te"}, {"frequency_cm-1": 85, "symmetry": "A1 (∥ c)", "relative_intensity": 0, "raman_active": true, "kinetic_energy": "Te 89%", "motion": "stretches Pb–Te"}, {"frequency_cm-1": 87, "symmetry": "B2 (∥ b)", "relative_intensity": 0, "raman_active": true, "kinetic_energy": "Te 89%", "motion": "stretches Pb–Te"}, {"frequency_cm-1": 99, "symmetry": "B2 (∥ b)", "relative_intensity": 16, "raman_active": true, "kinetic_energy": "Te 67%, Pb 33%", "motion": "stretches Pb–Te"}, {"frequency_cm-1": 99, "symmetry": "A1 (∥ c)", "relative_intensity": 0, "raman_active": true, "kinetic_energy": "Te 66%, Pb 34%", "motion": "stretches Pb–Te"}, {"frequency_cm-1": 100, "symmetry": "B1 (∥ a)", "relative_intensity": 20, "raman_active": true, "kinetic_energy": "Te 51%, Pb 49%", "motion": "stretches Pb–Te"}, {"frequency_cm-1": 102, "symmetry": "A2", "relative_intensity": null, "raman_active": true, "kinetic_energy": "Te 52%, Pb 47%", "motion": "stretches Pb–Te"}, {"frequency_cm-1": 110, "symmetry": "A1 (∥ c)", "relative_intensity": 0, "raman_active": true, "kinetic_energy": "Te 56%, Pb 44%", "motion": "stretches Pb–Te"}, {"frequency_cm-1": 112, "symmetry": "B2 (∥ b)", "relative_intensity": 21, "raman_active": true, "kinetic_energy": "Te 57%, Pb 43%", "motion": "stretches Pb–Te"}, {"frequency_cm-1": 114, "symmetry": "A1 (∥ c)", "relative_intensity": 0, "raman_active": true, "kinetic_energy": "Te 76%, Pb 19%", "motion": "stretches Pb–Te"}, {"frequency_cm-1": 115, "symmetry": "A2", "relative_intensity": null, "raman_active": true, "kinetic_energy": "Te 58%, Pb 24%, Sn 18%", "motion": "stretches Pb–Te"}, {"frequency_cm-1": 115, "symmetry": "B2 (∥ b)", "relative_intensity": 1, "raman_active": true, "kinetic_energy": "Te 78%, Pb 21%", "motion": "stretches Pb–Te"}, {"frequency_cm-1": 117, "symmetry": "B1 (∥ a)", "relative_intensity": 3, "raman_active": true, "kinetic_energy": "Te 61%, Pb 26%", "motion": "stretches Pb–Te"}, {"frequency_cm-1": 124, "symmetry": "B1 (∥ a)", "relative_intensity": 19, "raman_active": true, "kinetic_energy": "Te 52%, Sn 43%", "motion": "stretches Sn–Te"}, {"frequency_cm-1": 130, "symmetry": "A2", "relative_intensity": null, "raman_active": true, "kinetic_energy": "Te 57%, Sn 33%", "motion": "stretches Sn–Te and Pb–Te"}, {"frequency_cm-1": 137, "symmetry": "B2 (∥ b)", "relative_intensity": 23, "raman_active": true, "kinetic_energy": "Sn 49%, Te 49%", "motion": "stretches Sn–Te"}, {"frequency_cm-1": 137, "symmetry": "A1 (∥ c)", "relative_intensity": 0, "raman_active": true, "kinetic_energy": "Te 52%, Sn 43%", "motion": "stretches Sn–Te"}]}, "structure": {"cell": {"a": 8.939, "b": 10.896, "c": 6.515}, "sites": [["Pb", "2a", 0, 0.1804, 0], ["Pb", "4b", 0.2262, 0.6602, 0.0023], ["Sn", "2a", 0, 0.8448, 0.514], ["Te", "2a", 0, 0.1789, 0.4941], ["Te", "2a", 0, 0.8781, 0.9784], ["Te", "4b", 0.2256, 0.6465, 0.493]], "relaxed_in": "r²SCAN+rVV10", "starting_structure": "a calculated one from the Alexandria database"}, "ground_state": {"method": "r²SCAN+rVV10", "program": "dft", "energy_above_hull_meV_per_atom": 155, "magnetic_order": "none"}, "notes_on_the_results": {"notes": ["The Born charges, as means over directions and each element's atoms, are 3.54 for Pb, 2.87 for Sn and −3.37 for Te. A line's dipole needn't follow from the mean Born charges, since their principal values run from 1.98 to 5.48 for Pb, from 1.33 to 5.19 for Sn and from −5.36 to −1.28 for Te.", "The lowest vibration at Γ, at 18i cm⁻¹, is too near zero to tell whether the crystal would distort.", "Spin–orbit coupling may invert the bands, and these values, which leave it out, could then be far off.", "The remaining notes are on the crystal's structure and ground state.", "Another structure of this formula, one from the Materials Project in space group P4/mmm, lies 151 meV per atom below the crystal."]}, "run_times": {"this_property": ["r²SCAN+rVV10 finite-difference Γ-point phonons with their ground state, 2 runs (16 atoms): 4.1 min (54 k-points) and 24 min (144 k-points) on 16 vCPUs.", "r²SCAN DFPT permittivity and Born charges with their ground state (16 atoms, 54 k-points, 250-point k-mesh for the density and further k-points of its own for the field's response): 11 min on 16 vCPUs (AMD EPYC).", "Together these used 10 vCPU-hours."]}}